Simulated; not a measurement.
{"formula": "CrSn(SO4)2", "space_group": "C2/m", "property": "phonon spectrum", "method": {"name": "harmonic phonons by finite displacements in r²SCAN+U", "program": "Our DFT code for the forces and phonopy 4.13 for the interpolation, with our own scripts for the force constants and sums", "known_error": "In our tests of r²SCAN, 11 of 136 crystals with a measured structure had an imaginary mode, and in 7 crystals whose lowest mode was at 20i to 73i cm⁻¹, VASP's lay within 9 cm⁻¹ of it."}, "notes": ["The force constants are from frozen waves at 8 distinct wavevectors, on a superlattice that is at least 9 Å across.", "Its magnetic state has less symmetry than its space group, as has any distortion that comes with it, which can split modes, and where it makes two kinds of one named point, the softer is listed.", "The LO–TO splitting is from Born charges and ε∞ found by perturbation theory in our DFT code with PBEsol+U, on the crystal as relaxed in PBEsol+U, with a U of 2.8 eV on Cr, so the longitudinal modes and the highest frequency are less sure than the rest.", "The optical frequencies at Γ are without the shift of the longitudinal modes.", "The zone's boundary is listed only where a wave doubles the cell.", "The dispersion's lines are in the reciprocal axes of the conventional cell, and run from Γ up to the wave that doubles the primitive cell. A point with * is interpolated, which is least sure for the lowest branches, and can make a real mode imaginary. At ζ = 0 the longitudinal modes have their shift for that direction. On a superlattice under 10 Å across, a low mode with * can be off by half or more, as one was in our test of HfVGe. The moments make some equivalent directions unlike. Each line is only one of those, and its indices don't say which.", "A negative frequency is an imaginary one.", "Wavevectors q are in the reciprocal axes of the conventional cell.", "The values leave out spin–orbit coupling.", "The remaining notes are on the crystal's structure and ground state.", "In our tests on oxides, the gap in r²SCAN with a U missed measured ones by 0.5 eV on average, and was about as often too wide as too narrow.", "r²SCAN+U can choose the wrong magnetic order, or give one to a crystal that really has none."], "caution": "Some of these results are doubtful; see the notes after them.", "structure": {"cell": {"a": 8.439, "b": 5.21, "c": 7.381, "beta": 91.99}, "sites": [["Cr", "2a", 0, 0, 0], ["Sn", "2c", 0, 0, 0.5], ["S", "4i", 0.3705, 0, 0.7748], ["O", "4i", 0.26, 0, 0.9194], ["O", "4i", 0.2975, 0, 0.59], ["O", "8j", 0.0241, 0.2663, 0.2109]], "relaxed_in": "r²SCAN+U (U = 1 eV on Cr)", "starting_structure": "a calculated one from the Alexandria database"}, "values": {"has_imaginary_modes": true, "most_imaginary_frequency_cm-1": -71, "most_imaginary_at": "q = (1/2, 1/2, 1/2)", "highest_frequency_cm-1": 1277, "optical_frequencies_at_gamma_cm-1": [-25, 28, 80, 90, 91, 93, 118, 121, 134, 134, 185, 199, 266, 280, 304, 414, 414, 462, 472, 572, 584, 587, 592, 637, 655, 933, 952, 958, 963, 1042, 1089, 1223, 1274], "highest_longitudinal_frequency_at_gamma_cm-1": 1275, "frequencies_at_zone_boundary_cm-1": {"q = (1/2, 1/2, 1/2)": [-71, -41, 40, 59, 59, 90, 97, 121, 122, 139, 154, 166, 168, 190, 218, 229, 276, 292, 402, 412, 480, 507, 571, 586, 592, 601, 629, 644, 941, 951, 1016, 1022, 1044, 1090, 1244, 1254], "q = (1/2, 1/2, 0)": [-71, 31, 36, 65, 75, 84, 94, 94, 146, 160, 161, 170, 177, 186, 212, 233, 258, 294, 403, 411, 483, 506, 572, 586, 597, 597, 632, 640, 942, 951, 977, 1046, 1053, 1109, 1242, 1254], "q = (1, 0, 1/2)": [-64, -20, 42, 63, 92, 98, 106, 112, 115, 120, 142, 166, 166, 173, 187, 216, 281, 309, 406, 428, 440, 495, 578, 583, 589, 596, 635, 661, 925, 965, 966, 978, 1074, 1086, 1242, 1274], "q = (1, 0, 0)": [-58, 17, 23, 62, 63, 68, 88, 102, 111, 133, 160, 169, 173, 180, 200, 216, 286, 292, 412, 421, 454, 481, 579, 584, 588, 594, 646, 651, 939, 964, 964, 969, 1069, 1097, 1250, 1269], "q = (0, 0, 1/2)": [-31, -11, 10, 49, 62, 73, 83, 87, 96, 102, 141, 156, 168, 185, 186, 248, 288, 350, 405, 423, 446, 489, 579, 583, 586, 593, 650, 666, 920, 956, 959, 971, 1068, 1085, 1271, 1273]}, "dispersion_cm-1": {"(ζ, 0, 0)": {"ζ = 0": [0, 0, 0, 28, 77, 80, 90, 93, 100, 118, 121, 134, 134, 199, 239, 266, 280, 305, 414, 422, 462, 472, 576, 584, 587, 592, 641, 655, 933, 958, 963, 965, 1089, 1100, 1244, 1274], "ζ = 1/2*": [-49, -37, 39, 48, 54, 75, 89, 91, 101, 121, 126, 148, 166, 196, 223, 250, 283, 297, 411, 423, 457, 477, 575, 578, 587, 601, 643, 654, 935, 962, 963, 967, 1078, 1104, 1245, 1271], "ζ = 1": [-58, 17, 23, 62, 63, 68, 88, 102, 111, 133, 160, 169, 173, 180, 200, 216, 286, 292, 412, 421, 454, 481, 579, 584, 588, 594, 646, 651, 939, 964, 964, 969, 1069, 1097, 1250, 1269]}, "(0, ζ, 0)": {"ζ = 0": [-25, 0, 0, 0, 62, 85, 90, 91, 93, 118, 121, 134, 159, 185, 199, 266, 304, 327, 414, 414, 462, 473, 572, 584, 587, 600, 637, 655, 933, 952, 963, 1042, 1089, 1105, 1223, 1274], "ζ = 1/2*": [-53, 34, 44, 62, 63, 79, 111, 125, 131, 133, 159, 172, 173, 191, 211, 238, 255, 293, 404, 412, 483, 506, 571, 584, 596, 597, 633, 638, 946, 949, 978, 1050, 1062, 1100, 1242, 1251], "ζ = 11/12*": [-58, 14, 29, 62, 74, 77, 90, 100, 111, 135, 160, 169, 172, 181, 195, 220, 286, 291, 410, 420, 456, 482, 579, 585, 585, 597, 645, 650, 941, 958, 963, 979, 1068, 1097, 1250, 1268], "ζ = 1": [-58, 17, 23, 62, 63, 68, 88, 102, 111, 133, 160, 169, 173, 180, 200, 216, 286, 292, 412, 421, 454, 481, 579, 584, 588, 594, 646, 651, 939, 964, 964, 969, 1069, 1097, 1250, 1269]}, "(0, 0, ζ)": {"ζ = 0": [-19, 0, 0, 0, 28, 80, 90, 93, 93, 118, 134, 134, 182, 186, 199, 266, 280, 339, 414, 414, 462, 472, 576, 584, 587, 592, 655, 659, 933, 952, 958, 963, 1063, 1089, 1265, 1274], "ζ = 1/4*": [-14, -12, 28, 29, 56, 76, 79, 89, 101, 103, 121, 160, 176, 186, 192, 256, 284, 345, 408, 420, 452, 483, 577, 584, 586, 593, 651, 663, 926, 953, 962, 966, 1065, 1087, 1267, 1274], "ζ = 1/2": [-31, -11, 10, 49, 62, 73, 83, 87, 96, 102, 141, 156, 168, 185, 186, 248, 288, 350, 405, 423, 446, 489, 579, 583, 586, 593, 650, 666, 920, 956, 959, 971, 1068, 1085, 1271, 1273]}}, "density_of_states": {"bin_width_cm-1": 100, "percent_of_modes": [16, 20, 9, 1, 10, 11, 6, 0, 0, 9, 7, 1, 6], "percent_imaginary": 3.7}, "mean_frequency_cm-1": null, "zero_point_energy_meV_per_atom": null, "vibrational_entropy_J_per_K_mol_atoms": null, "isochoric_heat_capacity_J_per_K_mol_atoms": null}, "ground_state": {"method": "r²SCAN+U", "program": "our DFT code", "energy_above_hull_meV_per_atom": 171, "magnetic_order": "antiferromagnetic"}, "notes_on_the_results": {"notes": ["There are imaginary modes at 8 of the 8 wavevectors that were calculated. The lowest calculated mode is 71i cm⁻¹ at q = (1/2, 1/2, 1/2). It has 51% of its kinetic energy on O and 40% on Sn. O moves furthest. So the crystal would distort at 0 K, unless zero-point motion prevents it. Heat can make such a structure stable, which harmonic phonons can't show.", "The sums over the modes don't count as values, since they need every mode to be real. With every imaginary mode, which is 3.7% of all, taken as a real one of the same size, the sums over the zone give a mean frequency of 456 cm⁻¹, a zero-point energy of 84.8 meV per atom, and at 298 K an entropy of 22.9 and a heat capacity of 16.9 J/(K·mol of atoms). The lowest gap in the spectrum runs from 350 to 402 cm⁻¹.", "The forces are those of its calculated antiferromagnetic order at 0 K."]}, "run_times": {"this_property": ["Our DFT code, r²SCAN+U single point, 178 runs (spin-polarised): from 22 s (24 atoms, 96 k-points) to 1.9 min (48 atoms, 48 k-points) on 16 vCPUs, summing to 2.4 h.", "Our DFT code, PBEsol+U single point, 2 runs (24 atoms, 36 k-points, spin-polarised): 12 to 19 s each on 16 vCPUs.", "Our DFT code, PBEsol+U single point, 2 runs (24 atoms, 16 k-points, spin-polarised, light settings): 10 s each on 4 vCPUs (AMD EPYC).", "Our DFT code, PBEsol+U search for the lowest filling of the orbitals, 2 runs (24 atoms, 12 k-points, spin-polarised, light settings): 7 to 39 s each on 4 vCPUs (AMD EPYC).", "Our DFT code, PBEsol+U relaxation, 2 runs (24 atoms, spin-polarised): 33 s (36 k-points, 9 steps) and 33 s (128 k-points, 2 steps) on 16 vCPUs (Intel Xeon).", "Our DFT code, PBEsol+U single point with band energies, 3 runs (24 atoms, 128 k-points, spin-polarised): from 16 s (bands at 15 k-points) to 35 s (bands at 146 k-points) on 16 vCPUs (AMD EPYC), summing to 73 s.", "Our DFT code, PBEsol+U DFPT permittivity and Born charges with their ground state (24 atoms, 54 k-points, further k-points of its own for the field's response, spin-polarised): 1.9 min on 16 vCPUs (Intel Xeon).", "phonopy, phonon spectrum and thermal properties from given force constants (12 atoms): 7 s on 4 vCPUs (AMD EPYC).", "phonopy, phonon density of states from given force constants (12 atoms): 3 s on 4 vCPUs (AMD EPYC).", "phonopy, phonon dispersion from given force constants (12 atoms): 2 s on 4 vCPUs (AMD EPYC).", "Together these used 39 vCPU-hours."]}}